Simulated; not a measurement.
{"formula": "Ba2YAlSe5", "space_group": "P-1", "property": "point defect", "of": {"defect": "Zr on Y's site"}, "method": {"name": "DD-RSH-CAM supercell at one k-point, with the atoms held where r²SCAN+rVV10 left them after a search in PBEsol, and corrected for its size", "program": "VASP 6.6.1, with our DFT code for the band gap and the permittivities, and pydefect 0.10.1 for the correction", "known_error": "Seventeen donors' levels were 0.19 eV from measured ones on average, but the six deeper than 0.1 eV were 0.4 off and the worst 1.7."}, "notes": ["Charges from +1 to −1 were calculated, in a supercell of 54 atoms whose images lie 10.6 Å apart. There, at one mean-value k-point, away from Γ, VASP relaxed eleven defect structures with PBEsol, and then, with r²SCAN+rVV10, the best at each charge that the defect held. A relaxation stops, often at its first step in the second functional, once it is predicted to gain under 4 meV more in the first or 8 meV in the second, and that gain is counted. One that runs out of steps may have up to 50 meV left. The size correction (after Kumagai and Oba) uses a static permittivity of 11.5 to 12.5 by axis.", "VASP then ran DD-RSH-CAM on four of the defect's structures and on the perfect cell, with the atoms held. Those are the states that were stable in r²SCAN or might become so, with any other spin that lay lowest in PBEsol but that neither of the two could hold, and the hybrid hasn't tested any other charge. The valence-band top is the perfect cell's highest level, moved by r²SCAN's step from its k-point to the true top, and the gap of 3.0 eV is DD-RSH-CAM's by our DFT code. DD-RSH-CAM's share of exact exchange falls from 100% at short range to 18% at long range, which is the inverse of the crystal's electronic permittivity, and is half way between at 0.4 Å.", "Where Zr has a partly filled d or f shell, its levels are less sure, since its structures and spins come from semilocal functionals, and a hybrid too can misplace such a shell.", "Only the nearest neighbours are listed, so longer bonds may be left out.", "The remaining notes are on the crystal's structure and ground state.", "The gap in r²SCAN+rVV10 is typically 20 to 30% too narrow, by our tests."], "structure": {"cell": {"a": 7.293, "b": 8.683, "c": 9.424, "alpha": 103.57, "beta": 102.9, "gamma": 107.46}, "sites": [["Ba", "2i", 0.1308, 0.4759, 0.2893], ["Ba", "2i", 0.1627, 0.991, 0.2951], ["Y", "2i", 0.4977, 0.2295, 0.998], ["Al", "2i", 0.3044, 0.3717, 0.6899], ["Se", "2i", 0.008, 0.7582, 0.5057], ["Se", "2i", 0.2037, 0.9108, 0.9453], ["Se", "2i", 0.2117, 0.4076, 0.9252], ["Se", "2i", 0.4815, 0.6499, 0.6876], ["Se", "2i", 0.488, 0.1866, 0.6852]], "relaxed_in": "r²SCAN+rVV10", "starting_structure": "a guess, made by putting other elements into another crystal's structure, and relaxing or resizing it with learned potentials"}, "values": {"host_band_gap_eV": 3.03, "stable_charges": [1, 0], "further_charges_may_be_stable": true, "transition_levels": [{"charges": "+1/0", "above_valence_band_eV": 2.41, "below_conduction_band_eV": 0.63}]}, "ground_state": {"method": "r²SCAN+rVV10", "program": "our DFT code", "energy_above_hull_meV_per_atom": 0, "magnetic_order": "none"}, "notes_on_the_results": {"notes": ["As the Fermi level rises through the gap, the defect's charge goes from +1 to 0. (+1/0) lies 2.41 eV above the valence-band top and 0.63 eV below the conduction-band bottom. No negative state was found to be stable in the gap (but no starting structure put a second electron into the first one's distortion).", "Counting from the valence-band top, the study from r²SCAN+rVV10's energies, in HSE06's gap of 2.5 eV, has (+1/0) at 1.91 eV. That puts (+1/0) 0.62 eV below HSE06's conduction-band bottom. That study's energy at a charge of 0 isn't plain r²SCAN's, whose self-interaction tends to spread a carrier. The trapped electron's energy is taken from its orbital, as calculated in the same structure without that carrier.", "At a charge of +1, it has 6 Se at 2.60 to 2.95 Å, where Y had 6 Se at 2.80 to 3.03 Å. At a charge of 0, with one unpaired electron and 85% of the atoms' spin on one Zr, it has 6 Se at 2.68 to 3.03 Å, where Y had 6 Se at 2.80 to 3.03 Å.", "With self-interaction taken out, the study in r²SCAN traps an electron 0.62 eV from the conduction-band bottom, at a charge of 0. Methods can differ by half an eV or more on such a carrier, even on one structure."]}, "run_times": {"this_property": ["Our DFT code, r²SCAN DFPT permittivity and Born charges with their ground state (18 atoms, 36 k-points, further k-points of its own for the field's response): 41 s on 16 vCPUs (AMD EPYC).", "Our DFT code, RPA@r²SCAN dielectric matrix at one q-point with its ground state (18 atoms, 2 k-points, 2,190 empty bands, 100 eV screening cutoff): 52 s on 16 vCPUs (AMD EPYC).", "Our DFT code, DD-RSH-CAM single point (18 atoms, 24 k-points): 6.2 min on 32 vCPUs (Intel Xeon).", "Our DFT code, DD-RSH-CAM's screened stand-in single point with band energies (18 atoms, 24 k-points, bands at 1 k-point): 4.8 min on 32 vCPUs (Intel Xeon).", "Our DFT code, r²SCAN single point (18 atoms, 24 k-points): 19 s on 4 vCPUs (AMD EPYC).", "Our DFT code, r²SCAN single point (18 atoms, 80 k-points): 17 s on 16 vCPUs (AMD EPYC).", "Our DFT code, r²SCAN single point with band energies, 3 runs (18 atoms, 24 k-points): from 10 s (bands at 14 k-points) to 22 s (bands at 93 k-points) on 16 vCPUs (AMD EPYC), summing to 44 s.", "Our DFT code, HSE06 single point with band energies (18 atoms, 24 k-points, bands at 1 k-point): 3.9 min on 32 vCPUs (Intel Xeon).", "Our DFT code, r²SCAN single point with band energies (18 atoms, 36 k-points, bands at 4 k-points): 8 s on 16 vCPUs (AMD EPYC).", "Our DFT code, r²SCAN DFPT Γ-point phonons, permittivity and Born charges with their ground state (18 atoms, 36 k-points, further k-points of its own for the field's response): 94 s on 16 vCPUs (AMD EPYC).", "pydefect, finite-size charge corrections, 18 runs: 1 to 3 s each on 4 vCPUs (AMD EPYC), summing to 38 s.", "Its runs, timed or not, include those on the perfect crystal, and the semilocal search for the defect's structures."]}}